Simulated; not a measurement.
{"formula": "RaMg2(AsO4)2", "space_group": "R-3", "property": "electric field gradients and quadrupole couplings", "method": {"name": "r²SCAN", "program": "dft", "known_error": "In our tests on 74 crystals, 83 quadrupole couplings of various elements lay typically 10% from the measured ones, and within 25% four times in five, though small ones can be far off."}, "notes": ["The gradients are for atoms at rest. Vzz is the tensor's principal value of largest size. A coupling is the size of eQVzz/h, for the isotope's tabulated quadrupole moment Q (Stone, IAEA, INDC(NDS)-0833, 2021). A site's number counts its element's sites in the structure's order.", "We haven't compared a gradient at Ra with measurement, so the known error doesn't cover it.", "The values leave out spin–orbit coupling.", "The remaining notes are on the crystal's structure and ground state.", "Nearly all the compounds of Ra from which the hull is built are copies of like elements' compounds, so a missing competing phase is likelier than usual.", "The gap in r²SCAN is typically 20 to 30% too narrow, by our tests."], "values": {"sites": {"Ra": {"Vzz_1e21_V_per_m2": 27.1, "asymmetry": 0.0}, "Mg": {"Vzz_1e21_V_per_m2": -0.133, "asymmetry": 0.0, "isotope": "25Mg", "quadrupole_coupling_size_MHz": 0.638, "highest_NQR_line_MHz": 0.191}, "As": {"Vzz_1e21_V_per_m2": -6.16, "asymmetry": 0.0, "Vzz_axis": "along c (towards a neighbouring O)", "isotope": "75As", "quadrupole_coupling_size_MHz": 46.3, "highest_NQR_line_MHz": 23.1}, "O1": {"Vzz_1e21_V_per_m2": 12.9, "asymmetry": 0.0, "isotope": "17O", "quadrupole_coupling_size_MHz": 7.99, "highest_NQR_line_MHz": 2.4}, "O2": {"Vzz_1e21_V_per_m2": 13.0, "asymmetry": 0.1, "isotope": "17O", "quadrupole_coupling_size_MHz": 8.04, "highest_NQR_line_MHz": 2.41}}}, "structure": {"cell": {"a": 5.018, "c": 24.172}, "sites": [["Ra", "3a", 0, 0, 0], ["Mg", "6c", 0, 0, 0.1695], ["As", "6c", 0, 0, 0.4288], ["O", "6c", 0, 0, 0.36], ["O", "18f", 0.0064, 0.3495, 0.2154]], "relaxed_in": "r²SCAN", "starting_structure": "a guess, made by putting other elements into another crystal's structure, with its cell estimated from like compounds, by learned potentials and a fit to DFT's volumes"}, "ground_state": {"method": "r²SCAN", "program": "dft", "energy_above_hull_meV_per_atom": 0, "magnetic_order": "none"}, "notes_on_the_results": {"notes": ["By Löwdin's projections, As's p orbital along the axis of Vzz holds 0.69 electrons, and the two across it 0.67 each on average. These counts move charge from anions to cations, so they compare only between sites with like neighbours, and to about 0.03 electron. In our tests an imbalance of under 0.2 electron followed the gradient poorly."]}, "run_times": {"this_property": ["r²SCAN single point with electric field gradients (13 atoms, 256 k-points): 19 s on 4 vCPUs (Intel Xeon).", "r²SCAN single point (13 atoms, 256 k-points): 18 s on 4 vCPUs (Intel Xeon).", "Together these used 2.5 vCPU-minutes."]}}